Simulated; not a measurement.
{"formula": "KPuTe4", "space_group": "P4/nbm", "property": "refractive index and optical absorption", "method": {"name": "r²SCAN+rVV10 by independent particles, moved to HSE06's gap, without excitons, local fields, phonons or spin–orbit coupling", "program": "dft", "known_error": "We have no test on magnets, and in our tests on 54 other crystals with direct gaps over 1.2 eV, it missed the refractive index measured below the gap by 3% on average."}, "notes": ["Spin–orbit coupling, which is left out, splits a partly filled f shell, and may change the gap and this spectrum markedly.", "The onsets share the error of HSE06's gap. We have no test on such magnets, and in our tests on four magnetic dioxides of actinides HSE06 missed the measured gap by 0.3 eV on average.", "The remaining notes are on the crystal's structure and ground state.", "A partly filled 5f shell has several states in r²SCAN, and a calculation can end in one that is up to 0.1 eV per atom above the lowest, with another gap and another ranking of the magnetic orders.", "With moments on an open 5f shell, the gap in r²SCAN+rVV10 was typically one to two thirds of HSE06's in our tests, both without spin–orbit coupling, which may narrow them.", "With spin–orbit coupling a gap in r²SCAN+rVV10 is usually too narrow, so it needn't be nearer the real one than the gap without.", "r²SCAN+rVV10 can choose the wrong magnetic order, or give one to a crystal that really has none."], "caution": "Some of these results are doubtful; see the notes after them.", "values": {"refractive_index_at_long_wavelengths": 3.12, "electronic_permittivity": 9.74, "refractive_index_at_589_nm": 3.63, "refractive_index_at_589_nm_by_polarisation": {"across c": 4.02, "along c": 2.68}, "birefringence_at_long_wavelengths": 0.991, "birefringence_at_589_nm": 1.513, "abbe_number": null, "onset_of_direct_absorption_at_1_per_μm_eV": 1.24, "onset_above_band_gap_eV": 0.07, "onset_of_direct_absorption_at_10_per_μm_eV": 1.83, "direct_absorption_at_589_nm_per_μm": 17, "efficiency_of_an_ideal_solar_cell_0.5_μm_thick_by_direct_absorption_percent": 31.1}, "structure": {"origin_choice": 2, "cell": {"a": 6.883, "c": 8.682}, "sites": [["K", "2a", 0.25, 0.25, 0], ["Pu", "2b", 0.25, 0.25, 0.5], ["Te", "8m", 0.1067, 0.8933, 0.2835]], "relaxed_in": "r²SCAN+rVV10", "starting_structure": "a calculated one from the Alexandria database"}, "ground_state": {"method": "r²SCAN+rVV10", "program": "dft", "energy_above_hull_meV_per_atom": 0, "magnetic_order": "antiferromagnetic"}, "notes_on_the_results": {"notes": ["Every transition is moved up by 0.64 eV, which makes the least direct gap 1.16 eV, as in HSE06. That is also its band gap.", "The transition across r²SCAN+rVV10's least direct gap is forbidden or nearly so: its Kane energy 2|p|²/m is under 0.01 eV. The first transition at that point whose mean Kane energy is 1 eV or more lies 1.41 eV higher.", "Some polarisation reaches 1 per μm at 1.22 eV, and at 1.58 eV all of them do, a spread of 0.36 eV. By axis, it is first reached at 1.23 eV across c and 1.58 eV along c.", "Up to 8 eV, the mean ε₂, smoothed by 0.1 eV, has peaks of 9.5 at 2.7 eV, 10 at 3.2 eV, 10 at 3.7 eV and 8.6 at 4.5 eV.", "Light of 589 nm lies above the direct gap, so the index there is the real part of a complex one, which we haven't tested and which can change fast with the wavelength. The mean index rises by 0.1685 from 656 to 486 nm, for an Abbe number of 15.6, which doesn't count, since the crystal absorbs at or near those wavelengths.", "Sunlight (AM1.5G) offers 41.7 mA/cm² above the band gap of 1.16 eV, of which a film 500 nm thick on a mirror, with no reflection at its front, absorbs 38.8. With only the radiative loss of a perfect absorber with that gap, a film's efficiency would be 31.1%. That is as uncertain as the absorption near the edge.", "The shift exceeds the gap that it corrects, so the strength of the absorption near the edge is uncertain. Where that absorption is strong, the index is uncertain too, even at long wavelengths. In a magnet one shift for all transitions is crude, and those within an ion's own shell, which colour many such crystals, are missing. Its magnetic order, with its orbitals, has less symmetry than the given structure, and so adds to any difference between polarisations. Domains, or warmth, would average that part out. Local fields, which are strong in a molecule or a molecular ion, would lower the index most along its bonds, and can halve the birefringence. With Pu, spin–orbit coupling could lower the edge by anything from almost nothing to about 1.2 eV, and no value from this spectrum is corrected for that. If p, d or f levels of Pu and Te form a band edge, spin–orbit coupling mixes them, which can brighten a weak or forbidden transition, though not one that parity forbids, and can shrink the spread between polarisations. r²SCAN+rVV10 misplaces the f levels of Pu, so the transitions from or to them are unreliable.", "The order of its spins splits polarisations that the given structure makes alike, so the spread of the onsets is unsure, and the birefringence may owe something to that order.", "The remaining notes are on the crystal's structure and ground state.", "The ground state's moments on plutonium are the spins alone, without the orbital moments that spin–orbit coupling brings. The real moments on plutonium, and their order, may be quite different, or they may vanish.", "The ground state's band edges weren't searched for again with spin–orbit coupling, so its gap with that may be too wide."]}, "run_times": {"this_property": ["HSE06 single point with band energies, 2 runs (24 atoms, 12 k-points, bands at 4 k-points, spin-polarised): 17 to 74 min each on 32 vCPUs (Intel Xeon).", "PBEsol+U single point, 2 runs (24 atoms, 9 k-points, spin-polarised): 53 s to 2.9 min each on 4 vCPUs (Intel Xeon).", "PBEsol+U search for the lowest filling of the orbitals (24 atoms, 9 k-points, spin-polarised, light settings): 5.5 min on 16 vCPUs (Intel Xeon).", "r²SCAN+rVV10 single point with independent-particle optics (24 atoms, 54 k-points, 188 empty bands, k·p interpolation between the k-points, spin-polarised): 94 min on 32 vCPUs (Intel Xeon).", "r²SCAN+rVV10 single point with independent-particle optics (24 atoms, 54 k-points, 1 k-point for the optics, 88 empty bands, spin-polarised): 14 min on 16 vCPUs (Intel Xeon).", "Together these used 104 vCPU-hours."]}}